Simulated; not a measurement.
{"formula": "BiCrTiO6", "space_group": "P4_2nm", "property": "infrared spectrum", "method": {"name": "r²SCAN+U (U = 1 eV on Cr and 1.4 eV on Ti), from the harmonic vibrations at Γ and the Born charges, with those charges from Berry phases, and with the electronic permittivity in HSE06", "program": "dft", "known_error": "In our tests of r²SCAN on 200 measured infrared and Raman lines of 41 crystals, half of the frequencies were within 1.6% and nine in ten within 7%, soft ones worst, but no intensity was compared with a measurement; none of those tests was on a magnet."}, "notes": ["In our tests HSE06's electronic permittivity was 5% below the measured one in MnO, and 7 to 25% below PBEsol+U's in four oxides.", "By symmetry, the optical modes are 3B1 + 9B2, seen in Raman spectra alone; 8A1 + 14E, seen in both Raman and infrared spectra; and 3A2, seen in neither.", "Only a few kinds of bond are examined in naming a mode's motion, so it may also stretch others.", "The lines are at their harmonic, transverse frequencies. Stability away from Γ wasn't calculated. Intensities are areas, averaged over directions and for a mole of the formula as it's written. A relative one has the largest as 100, and is null where symmetry forbids the line. Brackets give the direction of the field that is absorbed. Only the main shares of the kinetic energy are given.", "r²SCAN can greatly overstate the polar distortion of a salt of Pb or Bi, and the frequencies and the static permittivity may then be well off.", "The values leave out spin–orbit coupling.", "The remaining notes are on the crystal's structure and ground state.", "In our tests on oxides, the gap in r²SCAN with a U missed measured ones by 0.5 eV on average, and was about as often too wide as too narrow.", "r²SCAN+U can choose the wrong magnetic order, or give one to a crystal that really has none."], "values": {"infrared_active_lines": 22, "strongest_line_cm-1": 430, "its_intensity_km_per_mol": 2641, "total_intensity_km_per_mol": 11743, "highest_polar_longitudinal_frequency_cm-1": 731, "lines": [{"frequency_cm-1": 73, "symmetry": "E (⊥ c)", "relative_intensity": 0, "raman_active": true, "kinetic_energy": "Bi 80%, Ti 16%"}, {"frequency_cm-1": 119, "symmetry": "B1", "relative_intensity": null, "raman_active": true, "kinetic_energy": "O 100%"}, {"frequency_cm-1": 141, "symmetry": "B2", "relative_intensity": null, "raman_active": true, "kinetic_energy": "Bi 81%"}, {"frequency_cm-1": 166, "symmetry": "E (⊥ c)", "relative_intensity": 9, "raman_active": true, "kinetic_energy": "Cr 41%, Ti 30%, O 25%"}, {"frequency_cm-1": 190, "symmetry": "E (⊥ c)", "relative_intensity": 25, "raman_active": true, "kinetic_energy": "O 47%, Bi 36%, Cr 15%"}, {"frequency_cm-1": 212, "symmetry": "A2", "relative_intensity": null, "raman_active": false, "kinetic_energy": "O 100%"}, {"frequency_cm-1": 220, "symmetry": "A2", "relative_intensity": null, "raman_active": false, "kinetic_energy": "O 100%"}, {"frequency_cm-1": 238, "symmetry": "E (⊥ c)", "relative_intensity": 73, "raman_active": true, "kinetic_energy": "Ti 82%", "motion": "stretches Ti–O"}, {"frequency_cm-1": 257, "symmetry": "E (⊥ c)", "relative_intensity": 1, "raman_active": true, "kinetic_energy": "O 88%"}, {"frequency_cm-1": 278, "symmetry": "A1 (∥ c)", "relative_intensity": 6, "raman_active": true, "kinetic_energy": "Bi 46%, Cr 23%, O 20%"}, {"frequency_cm-1": 278, "symmetry": "B2", "relative_intensity": null, "raman_active": true, "kinetic_energy": "Ti 35%, Cr 34%, O 19%"}, {"frequency_cm-1": 279, "symmetry": "E (⊥ c)", "relative_intensity": 0, "raman_active": true, "kinetic_energy": "O 81%, Ti 16%"}, {"frequency_cm-1": 311, "symmetry": "E (⊥ c)", "relative_intensity": 9, "raman_active": true, "kinetic_energy": "Cr 52%, O 41%"}, {"frequency_cm-1": 313, "symmetry": "B2", "relative_intensity": null, "raman_active": true, "kinetic_energy": "Cr 35%, O 33%, Ti 32%"}, {"frequency_cm-1": 321, "symmetry": "B1", "relative_intensity": null, "raman_active": true, "kinetic_energy": "O 100%"}, {"frequency_cm-1": 333, "symmetry": "A1 (∥ c)", "relative_intensity": 56, "raman_active": true, "kinetic_energy": "Ti 74%", "motion": "stretches Ti–O"}, {"frequency_cm-1": 334, "symmetry": "E (⊥ c)", "relative_intensity": 25, "raman_active": true, "kinetic_energy": "Cr 55%, Ti 23%"}, {"frequency_cm-1": 344, "symmetry": "B1", "relative_intensity": null, "raman_active": true, "kinetic_energy": "O 100%"}, {"frequency_cm-1": 376, "symmetry": "A2", "relative_intensity": null, "raman_active": false, "kinetic_energy": "O 100%"}, {"frequency_cm-1": 415, "symmetry": "E (⊥ c)", "relative_intensity": 7, "raman_active": true, "kinetic_energy": "O 95%", "motion": "stretches Ti–O"}, {"frequency_cm-1": 430, "symmetry": "A1 (∥ c)", "relative_intensity": 100, "raman_active": true, "kinetic_energy": "O 50%, Cr 49%", "motion": "stretches Cr–O"}, {"frequency_cm-1": 460, "symmetry": "E (⊥ c)", "relative_intensity": 4, "raman_active": true, "kinetic_energy": "O 94%", "motion": "stretches Cr–O and Ti–O"}, {"frequency_cm-1": 488, "symmetry": "B2", "relative_intensity": null, "raman_active": true, "kinetic_energy": "O 93%", "motion": "stretches Cr–O"}, {"frequency_cm-1": 496, "symmetry": "E (⊥ c)", "relative_intensity": 2, "raman_active": true, "kinetic_energy": "O 95%"}, {"frequency_cm-1": 499, "symmetry": "A1 (∥ c)", "relative_intensity": 0, "raman_active": true, "kinetic_energy": "O 98%"}, {"frequency_cm-1": 500, "symmetry": "E (⊥ c)", "relative_intensity": 0, "raman_active": true, "kinetic_energy": "O 98%"}, {"frequency_cm-1": 505, "symmetry": "E (⊥ c)", "relative_intensity": 71, "raman_active": true, "kinetic_energy": "O 91%", "motion": "stretches Cr–O"}, {"frequency_cm-1": 548, "symmetry": "A1 (∥ c)", "relative_intensity": 0, "raman_active": true, "kinetic_energy": "O 99%"}, {"frequency_cm-1": 553, "symmetry": "E (⊥ c)", "relative_intensity": 55, "raman_active": true, "kinetic_energy": "O 92%"}, {"frequency_cm-1": 563, "symmetry": "B2", "relative_intensity": null, "raman_active": true, "kinetic_energy": "O 85%"}, {"frequency_cm-1": 591, "symmetry": "B2", "relative_intensity": null, "raman_active": true, "kinetic_energy": "O 95%", "motion": "stretches Ti–O"}, {"frequency_cm-1": 597, "symmetry": "A1 (∥ c)", "relative_intensity": 0, "raman_active": true, "kinetic_energy": "O 99%", "motion": "stretches Cr–O and Ti–O"}, {"frequency_cm-1": 627, "symmetry": "B2", "relative_intensity": null, "raman_active": true, "kinetic_energy": "O 87%", "motion": "stretches Cr–O"}, {"frequency_cm-1": 638, "symmetry": "A1 (∥ c)", "relative_intensity": 0, "raman_active": true, "kinetic_energy": "O 99%"}, {"frequency_cm-1": 649, "symmetry": "B2", "relative_intensity": null, "raman_active": true, "kinetic_energy": "O 83%", "motion": "stretches Ti–O"}, {"frequency_cm-1": 719, "symmetry": "A1 (∥ c)", "relative_intensity": 0, "raman_active": true, "kinetic_energy": "O 100%", "motion": "stretches Ti–O"}, {"frequency_cm-1": 743, "symmetry": "B2", "relative_intensity": null, "raman_active": true, "kinetic_energy": "O 99%", "motion": "stretches Ti–O"}]}, "structure": {"cell": {"a": 4.688, "c": 9.299}, "sites": [["Bi", "2a", 0, 0, 0], ["Cr", "2a", 0, 0, 0.3331], ["Ti", "2a", 0, 0, 0.6646], ["O", "4c", 0.1829, 0.1829, 0.5024], ["O", "4c", 0.1995, 0.1995, 0.8241], ["O", "4c", 0.2002, 0.2002, 0.1754]], "relaxed_in": "r²SCAN+U (U = 1 eV on Cr and 1.4 eV on Ti)", "starting_structure": "a calculated one from the Alexandria database"}, "ground_state": {"method": "r²SCAN+U", "program": "dft", "energy_above_hull_meV_per_atom": 96, "magnetic_order": "antiferromagnetic"}, "notes_on_the_results": {"notes": ["The Born charges, as means over directions and each element's atoms, are 5.32 for Bi, 3.28 for Cr, 6.37 for Ti and −2.50 for O. A line's dipole needn't follow from the mean Born charges, since their principal values run from 2.31 to 3.90 for Cr and from −3.96 to −1.13 for O."]}, "run_times": {"this_property": ["r²SCAN+U finite-difference Γ-point phonons with their ground state (18 atoms, 128 k-points, spin-polarised): 9.7 min on 16 vCPUs (Intel Xeon).", "r²SCAN+U single point with Berry-phase polarisation, 22 runs (18 atoms, 256 k-points, spin-polarised): 25 to 88 s each on 16 vCPUs (Intel Xeon), summing to 18 min.", "HSE06 single point (18 atoms, 75 k-points, spin-polarised): 80 s on 16 vCPUs (Intel Xeon).", "HSE06 DFPT permittivity and Born charges with their ground state (18 atoms, 75 k-points, further k-points of its own for the field's response, spin-polarised): 16 min on 32 vCPUs (Intel Xeon).", "Together these used 16 vCPU-hours."]}}